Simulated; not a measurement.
{"formula": "Zn3Rh3O8", "space_group": "R-3m", "property": "altermagnetism and spin splitting", "method": {"name": "r²SCAN", "program": "dft", "known_error": "Its classing of a given order agreed with a second analysis for all 137 antiferromagnets in our tests, so it is as sure as the calculated order and structure."}, "notes": ["These values belong to the calculated collinear order, which may well not be the real one, and another order would have others.", "The remaining notes are on the crystal's structure and ground state.", "Without a U, r²SCAN can turn an insulating oxide or halide with moments into a metal.", "r²SCAN can give a metal moments that are too large, or that the real one lacks, and can choose the wrong order."], "caution": "The crystal's structure or ground state is in some doubt; see the notes after the results.", "values": {"is_altermagnet": false, "largest_spin_moment_within_a_sphere_μB": 0.15}, "structure": {"cell": {"a": 6.061, "c": 14.441}, "sites": [["Zn", "3a", 0, 0, 0], ["Zn", "6c", 0, 0, 0.3812], ["Rh", "9d", 0.5, 0, 0.5], ["O", "6c", 0, 0, 0.241], ["O", "18h", 0.1554, 0.8446, 0.0901]], "relaxed_in": "r²SCAN", "starting_structure": "a calculated one from the Alexandria database"}, "ground_state": {"method": "r²SCAN", "program": "dft", "energy_above_hull_meV_per_atom": 9, "magnetic_order": "antiferromagnetic", "kind_of_order_is_decided_in_this_method": false}, "notes_on_the_results": {"notes": ["In the calculated order, spins are parallel out to 3.03 Å, and opposed in all of the Rh–Rh pairs at 5.12 Å and in none at 5.25 Å. The real crystal's pattern can be another.", "It isn't an altermagnet, since a translation takes one spin's atoms to the other's, which makes the two spins' bands the same at every k-point. None of the orders that were searched is one.", "The remaining notes are on the crystal's structure and ground state.", "The magnetic order is undecided, since the lowest states are too close to rank with confidence."]}}